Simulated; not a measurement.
{"formula": "MgTiPtZn", "space_group": "F-43m", "property": "band gap under pressure", "method": {"name": "r²SCAN, from cells of slightly less and more volume with the shape and atoms relaxed, at 0 K", "program": "dft", "known_error": "In our tests of r²SCAN on nine mostly stiff crystals without moments, the gap's dE/d ln V was on average 1.0 eV from the measured one and its dE/dP 7 meV per GPa, though a soft crystal's error per GPa can be many times that."}, "notes": ["The slopes leave out spin–orbit coupling, which can change them.", "The remaining notes are on the crystal's structure and ground state.", "In an intermetallic compound, boride, carbide or silicide of a transition metal, the gap in r²SCAN can be too wide as well as too narrow."], "values": {"gap_slope_with_pressure_meV_per_GPa": 16.9, "gap_slope_with_log_volume_eV": -2.38, "least_direct_gap_slope_with_log_volume_eV": -2.79, "hydrostatic_bulk_modulus_GPa": 140}, "structure": {"cell": {"a": 6.234}, "sites": [["Mg", "4a", 0, 0, 0], ["Ti", "4c", 0.25, 0.25, 0.25], ["Pt", "4b", 0.5, 0.5, 0.5], ["Zn", "4d", 0.75, 0.75, 0.75]], "relaxed_in": "r²SCAN", "starting_structure": "a calculated one from the Open Quantum Materials Database"}, "ground_state": {"method": "r²SCAN", "program": "dft", "energy_above_hull_meV_per_atom": 64, "band_gap_eV": 0.64, "band_gap_with_spin_orbit_eV": 0.59, "magnetic_order": "none"}, "notes_on_the_results": {"notes": ["With 2% less and more volume (steps of 0.02 in ln V), and the shape and atoms relaxed, the pressure changes by +2.94 and −2.68 GPa, which is a bulk modulus of 140 GPa.", "The r²SCAN gap changes by +48 meV when squeezed and by −47 meV when stretched, so dE/d ln V is −2.38 eV and dE/dP is 16.9 meV per GPa.", "The least direct gap changes by +56 meV when squeezed and by −56 meV when stretched, so its dE/d ln V is −2.79 eV and its dE/dP is 19.9 meV per GPa."]}, "run_times": {"this_property": ["r²SCAN relaxation in a fixed cell, 3 runs (4 atoms, 9×9×9 k-mesh, 1 step): 7 s each on 4 vCPUs (Intel Xeon), summing to 21 s.", "r²SCAN single point with band energies, 3 runs (4 atoms, 7×7×7 k-mesh, bands at 34 k-points): 6 s each on 4 vCPUs (Intel Xeon), summing to 18 s.", "Together these used 2.6 vCPU-minutes."]}}